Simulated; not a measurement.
{"formula": "GaAlP2", "space_group": "R3m", "property": "core-level shift in X-ray photoemission", "of": {"line": "P 2p", "reference": "CoP, in space group 62"}, "method": {"name": "r²SCAN without spin–orbit coupling, with a core electron taken out of one atom in a supercell of 64 atoms, and the valence electrons relaxed (ΔSCF). Our own script subtracts the reference crystal's result", "program": "VASP 6.6.1, with our DFT code and pydefect 0.10.1 for a charged supercell's images", "known_error": "In our tests on 31 lines of mostly covalent crystals with a gap and no oxygen or halogen, it missed the measured shifts by 0.3 eV on average, usually too high, and by about 0.9 in diamond, AlN and ZnS, while in ionic oxides most shifts were about 1 eV too high."}, "notes": ["The hole leaves the supercell charged. The screening part includes a correction of +0.22 eV for its periodic images, with the electrons' permittivity of 8.3 to 8.4 that our DFT code gives in r²SCAN.", "Counted from the valence band's top, as the known error's measurements of such crystals are too, a shift tells as much of that top as of the atom's charge. Counted from the Fermi level, as most spectra are, the line would lie higher by up to that top's real distance from the conduction band. The top is r²SCAN's, whose error differs between kinds of state, so a small shift between two crystals with unlike tops may be the functional's.", "The sites of P are numbered as the structure lists them, and a value without a site is the mean over its atoms.", "A positive shift is a higher binding energy than the reference's. The initial-state part is from the level's depth in the ground state, and the screening part is positive where the hole is screened less well than in the reference. Satellites, vibrations and surfaces are left out.", "The level's depth is from the crystal's own cell, and the screening part from two runs of the supercell with the same settings, with the hole and without. There the hole's atom is a species of its own, and the others may have softer PAW files.", "The reference was calculated at its measured structure.", "The remaining notes are on the crystal's structure and ground state.", "The gap in r²SCAN is typically 20 to 30% too narrow, by our tests."], "values": {"binding_energy_from_the_valence_band_top_eV": 127.58, "binding_energy_shift_eV": -1.92, "initial_state_part_eV": -2.56, "screening_part_eV": 0.64, "binding_energy_from_the_valence_band_top_by_site_eV": {"P1": 127.51, "P2": 127.66}, "binding_energy_shift_by_site_eV": {"P1": -1.99, "P2": -1.84}, "initial_state_part_by_site_eV": {"P1": -2.7, "P2": -2.41}, "screening_part_by_site_eV": {"P1": 0.71, "P2": 0.57}, "counted_from": "the valence band's top", "reference_counted_from": "the Fermi level"}, "structure": {"cell": {"a": 3.866, "c": 18.936}, "sites": [["Ga", "3a", 0, 0, 0], ["Al", "3a", 0, 0, 0.4997], ["P", "3a", 0, 0, 0.125], ["P", "3a", 0, 0, 0.6249]], "relaxed_in": "r²SCAN", "starting_structure": "a guess, made by putting other elements into another crystal's structure, and relaxing or resizing it with learned potentials"}, "ground_state": {"method": "r²SCAN", "program": "our DFT code", "energy_above_hull_meV_per_atom": 3, "magnetic_order": "none"}, "run_times": {"this_property": ["Our DFT code, r²SCAN DFPT permittivity and Born charges with their ground state (4 atoms, 256 k-points, further k-points of its own for the field's response): 28 s on 4 vCPUs (AMD EPYC).", "pydefect, image-charge correction: 2 s on 4 vCPUs (AMD EPYC).", "Its runs, timed or not, include those on its reference."]}}